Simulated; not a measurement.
{"formula": "ZnFe2O4", "space_group": "Fd-3m", "property": "the optical frequencies, with the atoms that move in each", "method": {"name": "lattice dynamics at Γ, starting from the crystal as relaxed in revPBE", "program": "our DFT code", "run_in": "revPBE", "as_run": ["Our DFT code calculated the vibrations at Γ by perturbation theory in revPBE, for the relaxed crystal, in its magnetic order and averaged over that order's domains."], "in_general": "The harmonic frequencies at the zone centre of the primitive cell are calculated in the ground state's own method and magnetic order, for a metal or an insulator. They leave out the longitudinal shift, anharmonicity and the rest of the zone, so they can't show that a crystal is stable. Against 15 or more crystals' measurements, r²SCAN's and HSE06's highest frequency was typically 2 or 3% off, more if soft. Our DFT code gives the force constants, or VASP the forces on displaced atoms, from which our own scripts take them. The scripts impose the crystal's symmetry and the acoustic sum rule, and find the modes."}, "notes": ["Our DFT code calculated the vibrations at Γ by perturbation theory in revPBE, for the relaxed crystal, in its magnetic order and averaged over that order's domains."], "values": {"lowest_optical_vibration_at_Γ_in_cm⁻¹": 81, "highest_vibration_at_Γ_without_the_longitudinal_shift_in_cm⁻¹": 582}, "structure": {"origin_choice": 2, "cell": {"a": 8.564}, "sites": [["Zn", "8a", 0.125, 0.125, 0.125], ["Fe", "16d", 0.5, 0.5, 0.5], ["O", "32e", 0.2609, 0.2609, 0.2609]], "relaxed_in": "revPBE", "starting_structure": "a measured one from the Crystallography Open Database"}, "notes_on_the_results": {"notes": ["Optical vibrations at Γ in cm⁻¹, each with the element that has the largest share of its kinetic energy: 81 (×3, 99% Fe), 138 (×3, 47% Fe), 158 (×3, 94% Zn), 165 (×2, 100% Fe), 247 (×3, 100% O), 248 (×3, 59% O), 296 (×2, 100% O), 298 (×3, 66% Fe), 299 (×3, 99% O), 352 (94% Fe), 355 (×3, 94% O), 428 (×2, 100% O), 449 (×3, 86% O), 483 (×3, 100% O), 567 (94% O), 582 (100% O). In a polar crystal these are the transverse frequencies.", "Each element's frequency in cm⁻¹, if one of its atoms moved in every primitive cell, all in step, with the other atoms held, as a root mean square over sites and directions: Zn 175, Fe 213 and O 375. The root mean square of all the frequencies at Γ, with the three acoustic ones as zero, is 313 cm⁻¹."]}, "run_times": {"this_calculation": ["Our DFT code, revPBE DFPT Γ-point phonons with their ground state (28 atoms, 108 k-points, spin-polarised): 40 min on 16 vCPUs (AMD EPYC)."]}}